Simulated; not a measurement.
{"formula": "SrGa2.5Al1.5O7", "space_group": "C2/c", "property": "random alloy", "of": {"alloy": "Sr(Ga1-xAlx)4O7", "x": 0.375}, "method": {"name": "r²SCAN on a special quasirandom cell of 120 atoms, at 0 K and without the entropy of mixing; the gap is HSE06's without spin–orbit coupling, self-consistent on one k-point, plus what a dense mesh adds in the end members, and with degenerate band edges averaged", "program": "The DFT code, and icet 4.0 for the arrangement", "known_error": "In our tests on crystals other than halides to which it gave 4 to 6 eV, HSE06 missed 14 measured band gaps by 0.4 eV on average, nearly always too narrow, and 28 edges of absorption by as much, either way; in 15 alloys, mostly of tetrahedral semiconductors, its bowing was 0.2 eV off on average."}, "notes": ["The distances are means over each shared site's 4 nearest atoms.", "Al is spread evenly over 2 kinds of site, though real atoms may prefer one."], "caution": "Some of these results are doubtful; see the notes after them.", "values": {"band_gap_eV": 4.75, "band_gap_with_spin_orbit_eV": 4.75, "gap_type": null, "valence_top_at": "Γ", "conduction_bottom_at": "Γ", "bowing_at_this_x_eV": 0.25, "end_members_gaps_in_this_structure_eV": {"SrGa4O7": 4.36, "SrAl4O7": 5.55}, "mixing_energy_meV_per_atom": 3.3, "interaction_parameter_eV_per_shared_site": 0.043, "formation_energy_eV_per_atom": -2.679, "density_g_per_cm3": 4.16, "volume_Å3_per_atom": 13.8, "volume_above_vegards_law_percent": 0.0, "mean_nearest_neighbour_distances_Å": {"Ga–O": 1.84, "Al–O": 1.77}}, "structure": {"cell": {"a": 13.329, "b": 9.145, "c": 5.65, "beta": 105.94}, "sites": [["Sr", "4e", 0, 0.1878, 0.25], [{"Ga": 0.625, "Al": 0.375}, "8f", 0.1202, 0.4399, 0.7619], [{"Ga": 0.625, "Al": 0.375}, "8f", 0.1685, 0.0878, 0.7961], ["O", "4e", 0, 0.4692, 0.25], ["O", "8f", 0.1172, 0.043, 0.0503], ["O", "8f", 0.1223, 0.2586, 0.6553], ["O", "8f", 0.1892, 0.4405, 0.0953]], "relaxed_in": "r²SCAN", "starting_structure": "one between the relaxed SrGa4O7 and SrAl4O7, both begun in the structure of SrGa4O7, which is a measured one from the Crystallography Open Database"}, "ground_state": {"method": "r²SCAN", "program": "dft", "energy_above_hull_meV_per_atom": 21}, "notes_on_the_results": {"notes": ["The direct and indirect gaps are too close to tell which is the smaller.", "Among measured and predicted phases the hull is of SrGa2O4 (P2_1/c), SrGa3Al9O19 (P6_3/mmc) and SrGa12O19 (P6_3mc), and lies 18 meV per atom below the end members in this structure, from which the mixing energy is taken.", "The structure is the supercell's average, in SrGa4O7's symmetry, and the atoms lie up to 0.14 Å from its sites. A learned potential took the relaxation's first steps, and DFT finished it.", "The formation energy is relative to fcc Sr (ferromagnetic in r²SCAN, unlike the real metal; the moments lower that metal by about 8 meV per Sr atom), α-Ga, fcc Al and O₂ molecules."]}, "run_times": {"this_property": ["r²SCAN single point, 2 runs (24 atoms): 22 s (135 k-points) and 49 s (32 k-points, spin-polarised) on 4 vCPUs (AMD EPYC).", "r²SCAN relaxation (24 atoms, 32 k-points, 4 steps): 25 s on 4 vCPUs (Intel Xeon 6975P-C).", "r²SCAN single point with band energies, 2 runs (24 atoms, 32 k-points): 12 s (bands at 13 k-points) and 27 s (bands at 62 k-points) on 4 vCPUs (AMD EPYC).", "The learned potential PET-MAD, first guess at the structure, which DFT may not use (24 atoms): 15 s on 4 vCPUs (AMD EPYC).", "r²SCAN single point, 3 runs (24 atoms): from 13 s (40 k-points) to 23 s (32 k-points, spin-polarised) on 4 vCPUs (AMD EPYC), summing to 54 s.", "r²SCAN single point (24 atoms, 135 k-points): 14 s on 16 vCPUs (AMD EPYC).", "r²SCAN relaxation, 2 runs: 10 s (24 atoms, 32 k-points, 5 steps) and 68 s (120 atoms, 2×2×2 k-mesh, 4 steps) on 16 vCPUs (AMD EPYC).", "r²SCAN single point with band energies, 2 runs: 11 s (24 atoms, 32 k-points, bands at 78 k-points) and 26 s (120 atoms, 1 k-point, bands at 3 k-points) on 16 vCPUs (AMD EPYC).", "r²SCAN single point with band energies, 3 runs (24 atoms): from 8 s (5 k-points, bands at 2 k-points) to 11 s (32 k-points, bands at 5 k-points) on 4 vCPUs (AMD EPYC), summing to 28 s.", "The learned potential PET-MAD, relaxations of the shaken end members, with the choice of their supercell (120 atoms): 85 s on 4 vCPUs (AMD EPYC).", "HSE06 single point with band energies, 4 runs (24 atoms, bands at 2 k-points): from 18 s (24 k-points) to 29 s (5 k-points) on 16 vCPUs (AMD EPYC), summing to 85 s.", "icet and the learned potential PET-MAD, search for a special quasirandom structure, and its relaxation to start DFT from (120 atoms): 90 s on 4 vCPUs (AMD EPYC).", "r²SCAN+SOC single point with band energies, 2 runs (24 atoms, 5 k-points, bands at 2 k-points): 16 to 21 s each on 4 vCPUs (AMD EPYC).", "HSE06 single point with unfolded bands (120 atoms, 1 k-point, bands at 2 k-points): 33 min on 16 vCPUs (AMD EPYC).", "Together these used 10 vCPU-hours.", "Its runs, timed or not, include those on its pure end members."]}}